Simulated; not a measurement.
{"series": "Knocking atoms off Si(111), with one Cl on each top Si atom, along the normal", "what_changes": "the kicked atoms", "about": "These values are gathered from the members' own records, and the series may have further members that aren't given here. A pair of members is compared in the methods that have both. The methods disagree on it if two put it in opposite orders, each by more than any stated margin, and it's otherwise too close to tell if one is within that margin. Signs are counted likewise. A percentage is null where the mean size is within the margin. Agreement between methods doesn't show that they're right.", "quantities": [{"quantity": "the least kick that takes it off, in eV", "methods_and_checks": ["Molecular dynamics in r²SCAN in VASP, on few k-points, with each threshold found to within 3%. Where surfaces are compared, each has one site, chosen for its few bonds to the host, and beside a foreign atom if any is. It needn't be the easiest site. A group's atoms all get the same velocity, and the threshold for a recoil of just one of them could be quite different. A sample was searched again in other functionals. Three thresholds in r²SCAN were checked against electron-beam damage. A threshold's largest part is the energy to free an atom, which was checked by 24 elements' cohesive energies, without zero-point or spin–orbit terms. In r²SCAN those are a mean of 0.36 eV (6%) off, and the differences between elements 0.51 eV (25%), of which 94% have the right sign. The three thresholds meet the marks that were set beforehand, but those differences miss theirs, of 20%, so a comparison between elemental solids is rough."], "members": [{"member": "Cl from atom 63, with 1 bond to Si", "r²SCAN": 4.86}, {"member": "Si from atom 36, with 4 bonds to Si", "r²SCAN": 13.6, "PBEsol": 14.0, "RPBE": 14.1}, {"member": "SiCl from atom 45, with 3 bonds to Si", "r²SCAN": 8.37}]}, {"quantity": "the frozen removal energy, in eV", "methods_and_checks": ["In VASP, on few k-points. The energy to take the kicked atoms far away with every atom frozen, theirs and the slab's, as single points on the r²SCAN structure. The slab and the free atoms are each neutral, and each the lowest that a few starting spins led to. The other methods start from r²SCAN's electronic states, and only rVV10 has long-range dispersion. Nothing relaxes, so it's more than a desorption energy. It can't be measured."], "members": [{"member": "Cl from atom 63, with 1 bond to Si", "r²SCAN": 4.02, "r²SCAN+rVV10": 4.17, "PBEsol": 4.29, "RPBE": 3.68, "HSE06": 3.99}, {"member": "Si from atom 36, with 4 bonds to Si", "r²SCAN": 8.93, "r²SCAN+rVV10": 9.1, "PBEsol": 8.88, "RPBE": 8.02, "HSE06": 9.19}, {"member": "SiCl from atom 45, with 3 bonds to Si", "r²SCAN": 6.14, "r²SCAN+rVV10": 6.44, "PBEsol": 5.94, "RPBE": 5.08, "HSE06": 6.22}], "agreement": {"margin": 0.1, "all methods": {"on_each_member's_sign": {"agree": 3, "disagree": 0}, "on_each_pair's_order": {"agree": 3, "disagree": 0}}, "r²SCAN+rVV10 against r²SCAN": {"on_each_member's_sign": {"agree": 3, "disagree": 0}, "on_each_pair's_order": {"agree": 3, "disagree": 0}, "mean_difference": 0.207, "mean_absolute_difference_as_percent_of_the_mean_size": 3.2, "mean_absolute_difference_in_changes_between_members_as_percent_of_their_mean_size": 3.1}, "PBEsol against r²SCAN": {"on_each_member's_sign": {"agree": 3, "disagree": 0}, "on_each_pair's_order": {"agree": 3, "disagree": 0}, "mean_difference": 0.00667, "mean_absolute_difference_as_percent_of_the_mean_size": 2.7, "mean_absolute_difference_in_changes_between_members_as_percent_of_their_mean_size": 9.6}, "RPBE against r²SCAN": {"on_each_member's_sign": {"agree": 3, "disagree": 0}, "on_each_pair's_order": {"agree": 3, "disagree": 0}, "mean_difference": -0.77, "mean_absolute_difference_as_percent_of_the_mean_size": 12.1, "mean_absolute_difference_in_changes_between_members_as_percent_of_their_mean_size": 14.7}, "HSE06 against r²SCAN": {"on_each_member's_sign": {"agree": 3, "disagree": 0}, "on_each_pair's_order": {"agree": 3, "disagree": 0}, "mean_difference": 0.103, "mean_absolute_difference_as_percent_of_the_mean_size": 1.9, "mean_absolute_difference_in_changes_between_members_as_percent_of_their_mean_size": 5.9}}}]}